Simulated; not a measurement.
{"formula": "Hf2O(PO4)2", "space_group": "Cmce", "property": "Bader charges", "method": {"name": "r²SCAN, with Bader's analysis of the density", "program": "our DFT code", "known_error": "In our tests on over 100 crystals, our DFT code's and VASP's mean charges of an element differed by 0.01 e in the median, and by about 0.3 e at most, in perchlorates, where our DFT code's match a calculation with all the electrons."}, "notes": ["Sites are numbered by element in the order of the structure's list, and are given only where an element's atoms differ by 0.05 e or more.", "A Bader charge is not an oxidation state: in a salt it's usually smaller, and in an alloy it also counts how the atoms share the space.", "Our own script averages the atoms' charges, and gives any maximum of the density on a bond between two like atoms of a non-metal or metalloid to those atoms.", "The values leave out spin–orbit coupling.", "The remaining notes are on the crystal's structure and ground state.", "The gap in r²SCAN is typically 20 to 30% too narrow, by our tests."], "structure": {"cell": {"a": 6.61, "b": 8.661, "c": 11.864}, "sites": [["Hf", "8f", 0, 0.2059, 0.0621], ["P", "8f", 0, 0.1066, 0.3527], ["O", "4a", 0, 0, 0], ["O", "8f", 0, 0.0639, 0.6229], ["O", "8f", 0, 0.1383, 0.228], ["O", "16g", 0.1761, 0.1913, 0.415]], "relaxed_in": "r²SCAN", "starting_structure": "a calculated one from the Materials Cloud three-dimensional crystals database, as copied in the data set Massive Atomic Diversity"}, "values": {"mean_charges_e": {"Hf": 2.82, "P": 3.91, "O": -1.5}, "charges_of_unlike_sites_e": {"O1": -1.26, "O2": -1.54, "O3": -1.52, "O4": -1.52}, "mean_basin_volumes_Å3": {"Hf": 9.8, "P": 2.8, "O": 15.6}}, "ground_state": {"method": "r²SCAN", "program": "our DFT code", "energy_above_hull_meV_per_atom": 5, "magnetic_order": "none"}, "notes_on_the_results": {"notes": ["The basins leave out 3% of the cell, where the density is under 0.001 electrons per bohr³.", "The remaining notes are on the crystal's structure and ground state.", "The crystal lies 5 meV per atom above another structure of this formula, one from the Materials Project in space group C2/m."]}, "run_times": {"this_property": ["Our DFT code, r²SCAN single point with Bader charges (26 atoms, 144 k-points): 19 s on 16 vCPUs (AMD EPYC)."]}}